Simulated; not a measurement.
{"formula": "LiBeP", "space_group": "P4/nmm", "property": "point defect", "of": {"defect": "interstitial Li"}, "method": {"name": "HSE06 supercell at one k-point, with the atoms held where r²SCAN left them after a search in PBEsol, and corrected for its size", "program": "VASP 6.6.1, with our DFT code for the band gap and the permittivities, and pydefect 0.10.1 for the correction"}, "notes": ["Charges from +1 to −1 were calculated, in a supercell of 60 atoms whose images lie 10.1 Å apart. There, at one mean-value k-point, away from Γ, VASP relaxed six defect structures with PBEsol, and then, with r²SCAN, the best at each charge that the defect held. A relaxation stops, often at its first step in the second functional, once it is predicted to gain under 4 meV more in the first or 8 meV in the second, and that gain is counted. One that runs out of steps may have up to 50 meV left. The size correction (after Kumagai and Oba) uses a static permittivity of 10.9 to 16.4 by axis.", "Only its likeliest places were calculated, so a lower one may have been missed. Only the nearest neighbours are listed, so longer bonds may be left out.", "A shallow level's depth isn't the hybrid's own, since the model takes its mass and permittivity from the study in r²SCAN.", "The remaining notes are on the crystal's structure and ground state.", "The gap in r²SCAN is typically 20 to 30% too narrow, by our tests."], "caution": "Some of these results are doubtful; see the notes after them.", "structure": {"origin_choice": 2, "cell": {"a": 3.608, "c": 6.003}, "sites": [["Li", "2c", 0.25, 0.25, 0.3535], ["Be", "2a", 0.75, 0.25, 0], ["P", "2c", 0.25, 0.25, 0.783]], "relaxed_in": "r²SCAN", "starting_structure": "a measured one from the Crystallography Open Database"}, "values": {"host_band_gap_eV": 1.77, "stable_charges": [1, 0], "transition_levels": [{"charges": "+1/0", "above_valence_band_eV": 1.75, "below_conduction_band_eV": 0.02, "kind": "shallow donor"}]}, "ground_state": {"method": "r²SCAN", "program": "our DFT code", "energy_above_hull_meV_per_atom": 0, "magnetic_order": "none"}, "notes_on_the_results": {"notes": ["VASP then ran HSE06 on two of the defect's structures and on the perfect cell, with the atoms held. Those are the states that were stable in r²SCAN or might become so, and the hybrid hasn't tested any other charge. The valence-band top is the perfect cell's highest level, moved by r²SCAN's step from its k-point to the true top, and the gap of 1.8 eV is HSE06's by our DFT code.", "As the Fermi level rises through the gap, the defect's charge goes from +1 to 0. (+1/0) is shallow: no deeper state of its electron was found, and a hydrogen-like model with a calculated band mass of 0.33 free-electron masses binds it by roughly 0.022 eV. No negative state was found to be stable in the gap.", "Counting from the valence-band top, the study from r²SCAN's energies, in the same gap, has (+1/0) shallow, about 0.022 eV from the conduction-band bottom by a hydrogen-like model.", "At a charge of +1, it has 4 Li at 2.37 Å and 4 P at 2.45 Å.", "In HSE06 some of the charge is in a band at a charge of 0, so that state is left out.", "These further numbers aren't settled. A state at a charge of 0 isn't counted, since some of the charge is in a band. If it is counted, then by HSE06's own states, at +1 and 0, (+1/0) lies 0.25 eV inside the conduction band. The energy of so spread an electron depends on the cell. At its one k-point, the perfect crystal's lowest empty level lies 0.64 eV above the conduction-band bottom, and the electron gains up to 0.17 eV by exchange with itself."], "on_the_method": {"known_error": "This sort of defect wasn't checked systematically, but donors' levels deeper than 0.1 eV were 0.3 eV from measured ones on average, and anion vacancies' 0.5 eV."}}, "run_times": {"this_property": ["Our DFT code, r²SCAN single point (6 atoms, 128 k-points): 7 s on 4 vCPUs (Intel Xeon Platinum 8259CL).", "Our DFT code, HSE06 single point with band energies (6 atoms, 128 k-points, bands at 3 k-points): 17 s on 16 vCPUs (AMD EPYC).", "Our DFT code, r²SCAN single point with band energies (6 atoms, 216 k-points, bands at 4 k-points): 5 s on 4 vCPUs (AMD EPYC).", "Our DFT code, r²SCAN DFPT Γ-point phonons, permittivity and Born charges with their ground state (6 atoms, 192 k-points, 600-point k-mesh for the density and further k-points of its own for the field's response): 35 s on 4 vCPUs (AMD EPYC).", "pydefect, finite-size charge corrections, 7 runs: 2 to 3 s each on 4 vCPUs, summing to 15 s.", "Its runs, timed or not, include those on the perfect crystal, and the semilocal search for the defect's structures."]}}